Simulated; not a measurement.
{"formula": "Na2Cu2ZrS4", "space_group": "C2/m", "property": "point defect", "of": {"defect": "Mg on Cu's site"}, "method": {"name": "DD-RSH-CAM supercell at one k-point, with the atoms held where r²SCAN left them after a search in PBEsol, and corrected for its size", "program": "VASP 6.6.1, with our DFT code for the band gap and the permittivities, and pydefect 0.10.1 for the correction", "known_error": "Seventeen donors' levels were 0.19 eV from measured ones on average, but the six deeper than 0.1 eV were 0.4 off and the worst 1.7."}, "notes": ["Only the nearest neighbours are listed, so longer bonds may be left out.", "The remaining notes are on the crystal's structure and ground state.", "r²SCAN puts Cu's and Ag's filled d levels too high, so such a compound's gap is typically 0.6 to 1.1 eV too narrow, and can close."], "caution": "Some of these results are doubtful; see the notes after them.", "values": {"host_band_gap_eV": 1.12, "stable_charges": [1, 0], "further_charges_may_be_stable": true, "transition_levels": [{"charges": "+1/0", "above_valence_band_eV": null, "below_conduction_band_eV": null}]}, "structure": {"cell": {"a": 13.676, "b": 3.728, "c": 7.068, "beta": 112.45}, "sites": [["Na", "4i", 0.138, 0, 0.5591], ["Cu", "4i", 0.32, 0, 0.0116], ["Zr", "2a", 0, 0, 0], ["S", "4i", 0.2045, 0, 0.2008], ["S", "4i", 0.4891, 0, 0.2469]], "relaxed_in": "r²SCAN", "starting_structure": "a calculated one from the Materials Project"}, "ground_state": {"method": "r²SCAN", "program": "our DFT code", "energy_above_hull_meV_per_atom": 1, "magnetic_order": "none"}, "notes_on_the_results": {"notes": ["Those differ slightly, which adds to the error of any difference between the runs, and can by itself fail a check.", "Charges from +1 to −1 were calculated, in a supercell of 54 atoms whose images lie 9.5 Å apart. There, at one mean-value k-point, away from Γ, VASP relaxed ten defect structures with PBEsol, and then, with r²SCAN, the best at each charge that the defect held. A relaxation stops, often at its first step in the second functional, once it is predicted to gain under 4 meV more in the first or 8 meV in the second, and that gain is counted. One that runs out of steps may have up to 50 meV left. The size correction (after Kumagai and Oba) uses a static permittivity of 12 to 33 by axis, from our DFT code's perturbation theory with r²SCAN. That functional gives this crystal a direct gap of only 0.11 eV, so the permittivity is a rough one, from a coarse k-mesh that avoids the points of high symmetry.", "VASP then ran DD-RSH-CAM on two of the defect's structures and on the perfect cell, with the atoms held. Those are the states that were stable in r²SCAN or might become so, and the hybrid hasn't tested any other charge. The valence-band top is the perfect cell's highest level, moved by r²SCAN's step from its k-point to the true top, and the gap of 1.1 eV is DD-RSH-CAM's by our DFT code. DD-RSH-CAM's share of exact exchange falls from 100% at short range to 13% at long range, which is the inverse of the crystal's electronic permittivity, and is half way between at 0.4 Å. Where a band edge is made of d levels whose shell isn't full, DD-RSH-CAM's gap can be far too wide: by 1 to 3 eV in the monoxides from MnO to NiO (Liu et al., 2020, J. Phys.: Condens. Matter 32, 015502). In our tests it is 0.7 eV too wide in TiO₂, whose shell is empty, and in LiCoO₂, whose cobalt has no moment, it is 6.5 eV where HSE06 gives 4.2. In our tests DD-RSH-CAM gives Cu₂O its measured gap, but makes those of CuCl, CuBr and CuI 0.5 to 0.8 eV too wide.", "As the Fermi level rises through the gap, the defect's charge goes from +1 to 0. (+1/0) isn't settled: at a charge of 0, not every starting structure settled in the search for a distortion that traps its electron. It isn't known whether the defect can turn negative.", "Counting from the valence-band top, the study from r²SCAN's energies, in HSE06's gap of 0.7 eV, has (+1/0) not settled.", "At a charge of +1, it has 4 S at 2.36 to 2.40 Å and 2 Cu at 2.70 Å, where Cu had 4 S at 2.27 to 2.43 Å and 2 Cu at 2.63 Å.", "In DD-RSH-CAM some of the charge is in a band at a charge of 0, so that state is left out.", "At a charge of −1 the extra electrons spread widely from each of the search's usual starting structures that settled in PBEsol, whose conduction band lies too low. So four distorted starting structures were relaxed again at a k-point where that band lies 0.75 eV higher. None gave a settled structure with those electrons localised in the gap. A DX centre isn't ruled out.", "These further numbers aren't settled. A state at a charge of 0 isn't counted, since some of the charge is in a band. If it is counted, then by DD-RSH-CAM's own states, at +1 and 0, (+1/0) lies 0.07 eV below the conduction-band bottom. The energy of so spread an electron depends on the cell. At its one k-point, the perfect crystal's lowest empty level lies 0.22 eV above the conduction-band bottom, and the electron gains up to 0.24 eV by exchange with itself."]}, "run_times": {"this_property": ["Our DFT code, r²SCAN DFPT permittivity and Born charges with their ground state (9 atoms, 240 k-points, 360-point k-mesh for the density and further k-points of its own for the field's response): 40 s on 16 vCPUs (AMD EPYC).", "Our DFT code, RPA@r²SCAN dielectric matrix at one q-point with its ground state (9 atoms, 6 k-points, 695 empty bands, 150 eV screening cutoff): 24 s on 16 vCPUs (Intel Xeon).", "Our DFT code, DD-RSH-CAM single point (9 atoms, 108 k-points): 3.4 min on 16 vCPUs (Intel Xeon).", "Our DFT code, DD-RSH-CAM's screened stand-in single point with band energies (9 atoms, 108 k-points, bands at 1 k-point): 95 s on 16 vCPUs (Intel Xeon).", "Our DFT code, r²SCAN single point (9 atoms, 60 k-points): 8 s on 4 vCPUs (Intel Xeon).", "Our DFT code, HSE06 single point with band energies, 2 runs (9 atoms, 108 k-points): 36 s (bands at 1 k-point) and 93 s (bands at 5 k-points) on 16 vCPUs.", "Our DFT code, HSE06 single point (9 atoms, 108 k-points): 43 s on 16 vCPUs (Intel Xeon).", "Our DFT code, r²SCAN single point with band energies (9 atoms, 108 k-points, bands at 4 k-points): 11 s on 4 vCPUs (Intel Xeon).", "Our DFT code, r²SCAN DFPT permittivity and Born charges with their ground state (9 atoms, 60 k-points): 48 s on 16 vCPUs (AMD EPYC).", "Our DFT code, r²SCAN DFPT Γ-point phonons with their ground state (9 atoms, 60 k-points): 7.0 min on 16 vCPUs (Intel Xeon).", "pydefect, finite-size charge corrections, 10 runs: 2 to 4 s each on 4 vCPUs, summing to 30 s.", "Its runs, timed or not, include those on the perfect crystal, and the semilocal search for the defect's structures."]}}